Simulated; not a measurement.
{"formula": "CoRuSb4", "space_group": "P2/m", "property": "magnetic ground state among collinear orders", "method": {"name": "r²SCAN", "program": "dft", "known_error": "On insulators without a U in our tests, it told rightly whether a magnet has a net moment or is an antiferromagnet in 124 of 135, missed measured ordered moments by 0.4 μB on average, and gave an order to 9 of 22 that really have none. Its competing phases and elements may have used any of our builds. Put on one zero, their energies agreed within 0.13 meV per atom in nine of ten, but about one magnetic run in fifty ended in another state."}, "notes": ["The moments are spins alone, and a site's is that within a sphere whose radius is about 0.4 of its atom's shortest bond.", "The values with spin–orbit coupling rest on a further run, with no atom moved and the spins started along c. All the others leave it out.", "r²SCAN puts the magnetic metals Cr, Fe and Co too low in energy beside many of their compounds, so one that has been made can seem unstable, most of all where that element is among its competing phases.", "The ground state's two gaps alone don't show whether spin–orbit coupling has inverted the bands."], "caution": "Some of these results are doubtful; see the notes after them.", "values": {"magnetic_order": "antiferromagnetic", "kind_of_order_is_decided_in_this_method": true, "net_moment_μB_per_formula_unit": 0.0, "site_moments_μB": {"Co": [0.29, -0.29]}, "with_spin_orbit": {"sizes_of_spin_moments_μB": {"Co": 0.24}}, "without_it_on_the_same_k_points": {"sizes_of_spin_moments_μB": {"Co": 0.25}}, "list_of_orders": [{"order": "the ground state's order (spins opposed in all of the Co–Co pairs at 3.28 Å)", "energy_meV_per_magnetic_atom": -2.4}, {"order": "no moments", "energy_meV_per_magnetic_atom": 0}]}, "structure": {"cell": {"a": 5.803, "b": 3.277, "c": 6.558, "beta": 90.14}, "sites": [["Ru", "1a", 0, 0, 0], ["Co", "1h", 0.5, 0.5, 0.5], ["Sb", "2m", 0.1981, 0, 0.3646], ["Sb", "2n", 0.3177, 0.5, 0.852]], "relaxed_in": "r²SCAN", "starting_structure": "a guess, made by putting other elements into a known structure and scaling its cell"}, "ground_state": {"method": "r²SCAN", "program": "dft", "energy_above_hull_meV_per_atom": 31}, "notes_on_the_results": {"notes": ["By their coarse meshes of k-points, the list's energies can be several meV off.", "Spins are opposed in all of the Co–Co pairs at 3.28 Å. The spins form alternating (110) layers, 2.9 Å apart.", "This is the lowest state found from nine collinear starts. The list's distances and energies, per Co, are from rougher runs with fewer k-points, on the structure relaxed from parallel spins. With the full k-points, and relaxed only where that promised a gain, this state lies 3.9 meV per Co below the state without moments. Relaxing this order promised next to no gain, so its structure is the one to which the parallel start relaxed.", "In r²SCAN, a gap as narrow as this crystal's is often half the real one, or less."]}}